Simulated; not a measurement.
{"material": "amorphous In₆₀Ga₁₇Zn₁₃W₁₀ oxide", "family": "amorphous oxide semiconductors", "design": {"base": "In", "second": "Zn", "second_percent": 13, "third": "Ga", "third_percent": 17, "fourth": "W", "fourth_percent": 10}, "nominal_atomic_percent": {"Ga": 6.58, "In": 23.21, "O": 61.32, "W": 3.87, "Zn": 5.03}, "method": "The learned potential PET-MAD-S 1.6 cooled 6 melts of about 101 atoms (starting temperature 2900 to 3400 K) at 64 to 200 K/ps, with its pressure corrected to DFT's, to 45% of their starting temperature, and then to 300 K in a few ps. r²SCAN+rVV10 then relaxed each glass's atoms and volume at 0 K. Springs kept the hot anions from pairing. So fast a quench leaves more disorder than a real glass has, and the composition may really crystallise or unmix. VASP then calculated the cells in r²SCAN+rVV10 at one k-point, without spin. A cell counts as relaxed if no force is over 0.15 eV/Å. A learned potential proposes how the ions follow a strain or a field, and directions in which it slides are pinned. That can leave one cell's modulus a fifth too high. The moduli are Voigt's averages, an upper bound. Neighbours are counted within 1.32 times the cation's usual distance to its three nearest anions, and their means are over the cations. The mean bond length averages each kind of bond's median. The formation energy is from the elements' crystals and molecules, whose runs had their own cutoff and k-meshes, with no correction. The electrons' responses are plain r²SCAN's. ε∞ is from our DFT code, by perturbation theory on a 3×3×3 mesh, with the cells as VASP had relaxed them. The ions' part of κ is VASP's, with Born charges from a finite field at one k-point. The spectrum is VASP's, of independent electrons on a 3×3×3 mesh, with the empty bands raised by HSE06's shift. Tauc's line is fitted where α is 30,000 to 200,000 per cm, and no gap is given where it ends well below the cells' lowest transitions. The index is at 633 nm, from our DFT code's ε∞, with that spectrum's dispersion.", "check_against_measurements": {"summary": "Against measurements on dense films and bulk glasses of oxides and oxynitrides, this method's mean error, and its root-mean-square error in a change, were: density 1% low and 5% (45 cases); Young's modulus 18% low and 21% (29 cases); index 1% high and 3% (34 cases); dielectric constant κ 3% low and 37% (76 cases); Tauc gap 13% low and 23% (31 cases, and 1 with no value). Over amorphous materials of all sorts, they were 1% high and 2% for 50 bond lengths, and 1% high and 13% for 53 coordination numbers. No formation energy or thermal conductivity was compared. Those cases had ε∞ from VASP's finite field at one k-point, so the index and κ with our DFT code's ε∞ haven't been compared with measurements.", "properties": {"density": {"bar": "met", "least_change_taken_as_resolved": "12%"}, "Young's modulus": {"bar": "missed, with an error in a change of 21% (23% among films), against a bar of 11% and 64% for predicting no change", "least_change_taken_as_resolved": "26%"}, "refractive index": {"bar": "missed, with an error in a change of 4.1% among films, against a bar of 3.5% and 19% for predicting no change", "least_change_taken_as_resolved": "7%"}, "dielectric constant κ": {"bar": "missed, with an error in a change of 37% (45% among films), against a bar of 15% and 90% for predicting no change", "least_change_taken_as_resolved": "57%"}, "mean bond length": {"bar": "missed, with an error in a change of 2.7% among films, against a bar of 2% and 22% for predicting no change", "least_change_taken_as_resolved": "4%"}, "mean coordination number": {"bar": "missed, with an error in a change of 13% (15% among films), against a bar of 10% and 69% for predicting no change", "least_change_taken_as_resolved": "17%"}}}, "density_g_per_cm3": {"mean": 6.609, "standard_error": 0.047, "cells": 6}, "youngs_modulus_gpa": {"mean": 105.365, "standard_error": 4.671, "cells": 6}, "refractive_index": {"mean": 2.115, "standard_error": 0.016, "cells": 4}, "static_dielectric_constant": {"mean": 15.148, "standard_error": 0.971, "cells": 4}, "tauc_gap_ev": {"mean": 2.92, "standard_error": 0.087, "cells": 4}, "mean_coordination": {"mean": 5.35, "standard_error": 0.043, "cells": 6}, "mean_bond_length_angstrom": {"mean": 2.081, "standard_error": 0.003, "cells": 6}, "formation_energy_ev_per_atom": {"mean": -1.872, "standard_error": 0.006, "cells": 6}, "reuss_lower_bound_on_youngs_modulus_gpa": 99.534, "neighbours": {"Ga": {"O": {"number": 4.55, "median_distance_angstrom": 1.896}}, "In": {"O": {"number": 5.757, "median_distance_angstrom": 2.168}}, "O": {"Ga": {"number": 0.489, "median_distance_angstrom": 1.896}, "In": {"number": 2.167, "median_distance_angstrom": 2.168}, "W": {"number": 0.344, "median_distance_angstrom": 1.871}, "Zn": {"number": 0.366, "median_distance_angstrom": 2.013}}, "W": {"O": {"number": 5.333, "median_distance_angstrom": 1.871}}, "Zn": {"O": {"number": 4.533, "median_distance_angstrom": 2.013}}}, "spectrum": {"note": "Near and below the gap it includes the defect states that so fast a quench leaves.", "photon_energy_ev": [1.9, 2.4, 2.9, 3.4, 3.9, 4.4, 4.9, 5.4, 5.9], "epsilon_2": [0.0, 0.0, 0.025, 0.201, 0.709, 1.189, 1.818, 2.388, 2.784]}, "notes_on_the_results": {"remarks": ["1 of the 6 melts showed Bragg peaks at first, and ended amorphous only when cooled again, faster.", "HSE06's highest filled and lowest empty levels at Γ, which may be a defect's, lie 2.75, 2.78, 2.73, 2.63 eV apart in the cells. It puts the six levels on each side of the gap 1.11 eV further apart, on average, than r²SCAN does.", "Tauc's line is fitted to the cells' mean r²SCAN spectrum of independent electrons, raised by that much, where α is 30,000 to 200,000 cm⁻¹. α first reaches 10,000 cm⁻¹ at 3.25 eV and 100,000 cm⁻¹ at 4.30 eV.", "The cells' own indices are 2.116, 2.093, 2.161, 2.090, and those cells' mean density is 6.595 g/cm³."]}, "run_times": ["r²SCAN response to a field in our DFT code, 4 runs (101 atoms): 31 to 35 s each on one H100."]}